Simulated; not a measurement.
{"formula": "Zr5Ge3", "space_group": "P6_3/mcm", "property": "relaxed structure and ground state", "method": {"name": "PBE+D3", "program": "dft", "in_general": "The crystal is relaxed with density functional theory in a plane-wave PAW code, using PBE+D3, with spin. That is PBE, a GGA functional, with the D3(BJ) correction for dispersion forces. DFT starts from a learned potential's guess (PET-MAD or PET-OMat) where that lies near the starting structure, and from the starting structure too where the guess goes far. A few collinear magnetic orders are tried wherever a moment survives, and the relaxation keeps the starting symmetry unless such an order lowers it. All this is at 0 K, for perfectly ordered crystals, without zero-point energy, spin–orbit coupling or a Hubbard U."}, "structure": {"cell": {"a": 8.015, "c": 5.55}, "sites": [["Zr", "4d", "1/3", "2/3", 0], ["Zr", "6g", 0.2516, 0, 0.25], ["Ge", "6g", 0.6109, 0, 0.25]], "relaxed_in": "PBE+D3", "starting_structure": "a calculated one from the Materials Project", "before_relaxation": {"space_group": "P6_3/mcm", "cell": {"a": 8.077, "c": 5.62}, "sites": [["Zr", "4d", "1/3", "2/3", 0], ["Zr", "6g", 0.2541, 0, 0.25], ["Ge", "6g", 0.6119, 0, 0.25]]}}, "values": {"volume_Å3_per_atom": 19.3, "density_g_per_cm3": 7.25, "formation_energy_eV_per_atom": -0.879, "band_gap_eV": 0.0, "magnetic_order": "none"}, "notes_on_the_results": {"notes": ["Relaxed Zr₅Ge₃: space group P6_3/mcm, 16 atoms in the primitive cell, 19.30 Å³ per atom, 7.25 g/cm³", "Neighbours: Zr1 has 8 Zr (2 at 2.78 and 6 at 3.35 Å) and 6 Ge at 2.84 Å. Zr2 has 5 Ge (2 at 2.74, 1 at 2.88 and 2 at 2.99 Å) and 10 Zr (4 at 3.35, 4 at 3.43 and 2 at 3.49 Å). Ge has 9 Zr at 2.74 to 2.99 Å. The shortest Ge–Ge distance is 3.30 Å.", "Formation energy: −0.879 eV per atom, from hcp Zr (space group P6_3/mmc) and Ge (space group Fd-3m).", "Magnetism: no moments. No lower state came from starting with parallel spins.", "Band gap (PBE+D3): none, so it is a metal. The density of states at the Fermi level, averaged over about 0.1 eV, is 0.44 per eV per atom."]}, "run_times": {"this_calculation": ["PBE+D3 single point, 5 runs (16 atoms): from 7 s (175 k-points, light settings) to 17 s (324 k-points) on 4 vCPUs (AMD EPYC), summing to 56 s.", "PBE+D3 relaxation (16 atoms, 175 k-points, 5 steps): 6 s on 16 vCPUs (AMD EPYC).", "PBE+D3 single point with band energies (16 atoms, 175 k-points, bands at 78 k-points): 8 s on 16 vCPUs (AMD EPYC).", "s-dftd3, D3 dispersion energies at several volumes (16 atoms): 2 s on 4 vCPUs (AMD EPYC).", "Together these used 7.6 vCPU-minutes."]}}